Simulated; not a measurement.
{"formula": "CoSi", "space_group": "P2_13", "property": "surface energy and work function", "of": {"face": "(1 0 0)", "termination": "CoSi, with CoSi at 0.87 Å beneath it as cut"}, "method": {"name": "r²SCAN on a slab", "program": "dft", "known_error": "In our r²SCAN tests, work functions were 0.2 eV too low on average and up to 0.7 (37 faces of 16 crystals), and five elements' mean surface energies within 21% of measurement; compounds' are untested."}, "notes": ["The slab has no spin, so any moment that Co would take up at the face is left out.", "The surface stress is rough: in our test on one face of a metal, it went from 0.8 to 1.9 N/m with the mesh and the thickness.", "The cut breaks 31.2 Co–Si (2.29 to 2.40 Å) and 20.8 Co–Co (2.70 Å) bonds per nm², for the two new faces together.", "The slab is bare and stoichiometric. A learned potential (PET-OMat) chose its cut and starting positions, from which r²SCAN relaxed it. A reconstruction may have been missed, and no other thickness was tried."], "caution": "The crystal's structure or ground state is in some doubt; see the notes after the results.", "structure": {"cell": {"a": 4.383}, "sites": [["Co", "4a", 0.1043, 0.1043, 0.1043], ["Si", "4a", 0.4065, 0.4065, 0.4065]], "relaxed_in": "r²SCAN", "starting_structure": "a measured one from the Crystallography Open Database", "slab": {"atoms": 24, "thickness_A": 13.1, "surface_cell": {"a": 4.38, "b": 4.38, "gamma": 90.0}}}, "values": {"surface_energy_J_per_m2": 2.11, "work_function_eV": 4.56, "tensile_surface_stress_averaged_over_directions_N_per_m": 2.9, "outer_atoms_move_out_from_slab_middle_A": {"Si": -0.06, "Co": -0.14}}, "measured": ["Measured on CoSi (P213): work function 4.87 eV (polycrystal)."], "ground_state": {"method": "r²SCAN", "program": "dft", "energy_above_hull_meV_per_atom": 0, "magnetic_order": "none"}, "notes_on_the_results": {"notes": ["The remaining notes are on the crystal's structure and ground state.", "Learned potentials relaxed some other structures of this formula and put them higher, and DFT didn't calculate them, so one may still be lower."]}, "run_times": {"this_property": ["The learned potential PET-OMat, first guess at the structure, which DFT may not use (8 atoms): 10 s on 4 vCPUs (Intel Xeon).", "The learned potential PET-OMat, screening and relaxations of candidate slabs, 3 runs (at most 112 atoms): from 40 s (1 face) to 1.7 min (8 faces) on 16 vCPUs (Intel Xeon), summing to 3.3 min.", "r²SCAN relaxation in a fixed cell, 4 runs (cell with vacuum, 4 steps): from 2.2 min (24 atoms, 81 k-points) to 43 min (80 atoms, 24 k-points) on 16 vCPUs, summing to 52 min.", "r²SCAN single point, 5 runs: from 59 s (40 atoms, 81 k-points, cell with vacuum) to 17 min (80 atoms, 54 k-points, cell with vacuum) on 16 vCPUs, summing to 23 min.", "r²SCAN single point, 3 runs (8 atoms): from 44 s (2,535 k-points) to 2.1 min (2,106 k-points) on 4 vCPUs (Intel Xeon), summing to 4.1 min.", "Together these used 21 vCPU-hours.", "These runs were for 4 cuts of its faces together."]}}